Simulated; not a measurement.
{"formula": "HgGa2S4", "space_group": "I-4", "property": "relaxed structure and ground state", "method": {"name": "PBE", "program": "dft", "in_general": "The crystal is relaxed with density functional theory in a plane-wave PAW code, using PBE, a GGA functional, with spin. DFT starts from a learned potential's guess (PET-MAD or PET-OMat) where that lies near the starting structure, and from the starting structure too where the guess goes far. A few collinear magnetic orders are tried wherever a moment survives, and the relaxation keeps the starting symmetry unless such an order lowers it. All this is at 0 K, for perfectly ordered crystals, without zero-point energy, spin–orbit coupling, a Hubbard U or long-range dispersion forces."}, "values": {"volume_Å3_per_atom": 23.7, "density_g_per_cm3": 4.69, "formation_energy_eV_per_atom": -0.552, "band_gap_eV": 1.55, "least_direct_gap_eV": 1.55, "magnetic_order": "none"}, "structure": {"cell": {"a": 5.645, "c": 10.41}, "sites": [["Hg", "2a", 0, 0, 0], ["Ga", "2b", 0, 0, 0.5], ["Ga", "2c", 0, 0.5, 0.25], ["S", "8g", 0.2312, 0.2271, 0.6362]], "relaxed_in": "PBE", "starting_structure": "a measured one from the Crystallography Open Database", "before_relaxation": {"space_group": "I-4", "cell": {"a": 5.511, "c": 10.239}, "sites": [["Hg", "2a", 0, 0, 0], ["Ga", "2b", 0, 0, 0.5], ["Ga", "2c", 0, 0.5, 0.25], ["S", "8g", 0.2282, 0.2325, 0.6374]]}}, "measured": ["Measured at an unlisted temperature: a = 5.511 Å and c = 10.239 Å (Schwer and Krämer, Zeitschrift für Kristallographie 190, 103, 1990; COD 8104319). The relaxed volume is 6.7% larger. In the measured cell, the relaxed fractional coordinates put every atom within 0.04 Å of its measured place."], "notes_on_the_results": {"notes": ["Relaxed HgGa₂S₄: space group I-4, 7 atoms in the primitive cell, 23.70 Å³ per atom, 4.69 g/cm³", "Neighbours: Hg has 4 S at 2.59 Å [HgS₄ tetrahedron]. Ga1 has 4 S at 2.32 Å [GaS₄ tetrahedron, angles 104 to 112°]. Ga2 has 4 S at 2.31 Å [GaS₄ tetrahedron, angles 105 to 118°]. S has 2 Ga at 2.31 and 2.32 Å (112° apart) and 1 Hg at 2.59 Å. The shortest Hg–Ga distance is 3.84 Å and Ga–Ga 3.84 Å.", "Formation energy: −0.552 eV per atom, from bcc Hg (space group Im-3m; PBE puts this form 12 meV per atom lower than α-Hg), α-Ga (space group Cmce) and orthorhombic S₈ (space group Fddd).", "Magnetism: no moments survive from a start with parallel spins.", "Band gap (PBE): 1.55 eV, direct, at Γ."]}, "run_times": {"this_calculation": ["PBE single point, 2 runs (7 atoms): 6 s (4×4×4 k-mesh, spin-polarised) and 7 s (245 k-points) on 4 vCPUs (AMD EPYC).", "PBE relaxation (7 atoms, 4×4×4 k-mesh, 6 steps): 7 s on 4 vCPUs (AMD EPYC).", "PBE single point with band energies, 2 runs (7 atoms, 4×4×4 k-mesh): 5 s (bands at 18 k-points) and 8 s (bands at 80 k-points) on 4 vCPUs (AMD EPYC).", "Together these used 2.2 vCPU-minutes."]}}